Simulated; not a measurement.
{"formula": "Rb2Li2SiO4", "space_group": "P-1", "property": "point defect", "of": {"defect": "Li vacancy", "site": ["Li", "2i", 0.4287, 0.1857, 0.4387]}, "method": {"name": "HSE06 supercell at one k-point, with the atoms held where r²SCAN left them after a search in PBEsol, and corrected for its size", "program": "VASP 6.6.1, with our DFT code for the band gap and the permittivities, and pydefect 0.10.1 for the correction", "known_error": "This sort of defect wasn't checked systematically, but donors' levels deeper than 0.1 eV were 0.3 eV from measured ones on average, and anion vacancies' 0.5 eV; it binds localised holes less deeply than our study in r²SCAN, by up to 2 eV in the widest gaps."}, "notes": ["The remaining notes are on the crystal's structure and ground state.", "The gap in r²SCAN is typically 20 to 30% too narrow, by our tests."], "caution": "Some of these results are doubtful; see the notes after them.", "values": {"host_band_gap_eV": 5.73, "stable_charges": [0, -1], "further_charges_may_be_stable": true, "transition_levels": [{"charges": "0/-1", "above_valence_band_eV": 0.86, "below_conduction_band_eV": 4.86}]}, "structure": {"cell": {"a": 5.458, "b": 5.634, "c": 8.672, "alpha": 83.65, "beta": 74.92, "gamma": 85.94}, "sites": [["Rb", "2i", 0.025, 0.1521, 0.2651], ["Rb", "2i", 0.2911, 0.7256, 0.0205], ["Li", "2i", 0.1971, 0.593, 0.4197], ["Li", "2i", 0.4287, 0.1857, 0.4387], ["Si", "2i", 0.3535, 0.3137, 0.72], ["O", "2i", 0.1398, 0.3581, 0.6128], ["O", "2i", 0.2298, 0.2057, 0.9023], ["O", "2i", 0.4196, 0.8663, 0.3807], ["O", "2i", 0.4994, 0.5598, 0.7191]], "relaxed_in": "r²SCAN", "starting_structure": "a calculated one from the Materials Project"}, "ground_state": {"method": "r²SCAN", "program": "our DFT code", "energy_above_hull_meV_per_atom": 0, "magnetic_order": "none"}, "notes_on_the_results": {"notes": ["Charges from +1 to −1 were calculated, in a supercell of 72 atoms whose images lie 10.3 Å apart. There, at one mean-value k-point, away from Γ, VASP relaxed eight defect structures with PBEsol, and then, with r²SCAN, the best at each charge that the defect held. A relaxation stops, often at its first step in the second functional, once it is predicted to gain under 4 meV more in the first or 8 meV in the second, and that gain is counted. One that runs out of steps may have up to 50 meV left. The size correction (after Kumagai and Oba) uses a static permittivity of 7.0 to 9.9 by axis. Of two sites it is on the one that is lowest at a charge of −1, by 0.01 eV in PBEsol. Its other charges were started only there, and on another site its levels may differ.", "VASP then ran HSE06 on two of the defect's structures and on the perfect cell, with the atoms held. Those are the states that were stable in r²SCAN or might become so, and the hybrid hasn't tested any other charge. The valence-band top is the perfect cell's highest level, moved by r²SCAN's step from its k-point to the true top, and the gap of 5.7 eV is HSE06's by our DFT code.", "As the Fermi level rises through the gap, the defect's charge goes from 0 to −1. (0/−1) lies 0.86 eV above the valence-band top and 4.86 eV below the conduction-band bottom. No positive state was found to be stable in the gap (but no starting structure put a second hole into the first one's distortion).", "Counting from the valence-band top, the study from r²SCAN's energies, in the same gap, has (0/−1) at 1.80 eV. That study's energy at a charge of 0 isn't plain r²SCAN's, whose self-interaction tends to spread a carrier. The trapped hole's energy is taken from its orbital, as calculated in the same structure without that carrier.", "At a charge of −1, its 4 nearest O (at first 1.86 to 2.14 Å away) move about 0.15 Å outwards. At a charge of 0, with one unpaired electron and 91% of the atoms' spin on two O, its 4 nearest O (at first 1.86 to 2.14 Å away) move about 0.1 Å outwards.", "With self-interaction taken out, the study in r²SCAN traps a hole 1.80 eV from the valence-band top, at a charge of 0. Methods can differ by half an eV or more on such a carrier, even on one structure.", "HSE06 often makes so wide a gap too narrow, by a few tenths of an eV or, in the widest, by over 2 eV, so levels may lie further from one edge or both than is given, and one just inside the true gap may be missed."]}, "run_times": {"this_property": ["Our DFT code, r²SCAN single point (18 atoms, 36 k-points): 9 s on 4 vCPUs (Intel Xeon).", "Our DFT code, HSE06 single point with band energies (18 atoms, 24 k-points, bands at 1 k-point): 49 s on 16 vCPUs (AMD EPYC).", "Our DFT code, r²SCAN single point with band energies (18 atoms, 84 k-points, bands at 4 k-points): 8 s on 16 vCPUs (Intel Xeon).", "Our DFT code, r²SCAN DFPT Γ-point phonons, permittivity and Born charges with their ground state (18 atoms, 36 k-points, further k-points of its own for the field's response): 1.7 min on 4 vCPUs (Intel Xeon 6975P-C).", "pydefect, finite-size charge corrections, 18 runs: 2 to 4 s each on 4 vCPUs, summing to 47 s.", "Its runs, timed or not, include those on the perfect crystal, and the semilocal search for the defect's structures."]}}